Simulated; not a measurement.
{"formula": "Fe3Co3Si2", "space_group": "Pmmm", "property": "magnetic ground state among collinear orders", "method": {"name": "r²SCAN", "program": "dft", "known_error": "On metals of V to Ni other than oxides and halides in our tests, it told rightly whether a magnet has a net moment or is an antiferromagnet in 82 of 96, made strong magnets' net moments 14% too large on average, and gave moments to 13 of 22 that have no magnetic order. Its competing phases and elements may have used any of our builds. Put on one zero, their energies agreed within 0.13 meV per atom in nine of ten, but about one magnetic run in fifty ended in another state."}, "notes": ["The moments are spins alone, and a site's is that within a sphere whose radius is about 0.4 of its atom's shortest bond.", "A label such as Fe1 counts that element's sites, in the structure's order.", "The polarisation is averaged over about 0.1 eV.", "Moments that are too large can reverse the polarisation's sign, as they do in iron.", "r²SCAN puts the magnetic metals Cr, Fe and Co too low in energy beside many of their compounds, so one that has been made can seem unstable, most of all where that element is among its competing phases.", "In our tests r²SCAN made most magnetic metals' net moments too large, a few by over half. A weak moment can be several times too large, and even a large one may not be real."], "caution": "Some of these results are doubtful; see the notes after them.", "structure": {"cell": {"a": 3.926, "b": 3.915, "c": 5.682}, "sites": [["Fe", "1a", 0, 0, 0], ["Fe", "2s", 0.5, 0, 0.2488], ["Co", "1c", 0, 0, 0.5], ["Co", "1f", 0.5, 0.5, 0], ["Co", "1h", 0.5, 0.5, 0.5], ["Si", "2r", 0, 0.5, 0.2487]], "relaxed_in": "r²SCAN", "starting_structure": "a calculated one from the Alexandria database"}, "values": {"magnetic_order": "ferromagnetic", "kind_of_order_is_decided_in_this_method": true, "net_moment_μB_per_formula_unit": 11.03, "magnetisation_T": 1.47, "site_moments_μB": {"Fe1": 1.8, "Fe2": 2.95, "Co1": 1.36, "Co2": 1.34, "Co3": 1.35, "Si": -0.07}, "spin_polarisation_at_fermi_level_percent": 49, "list_of_orders": [{"order": "parallel spins", "energy_meV_per_magnetic_atom": 0}, {"order": "spins opposed in none of the Co2–Fe2 pairs at 2.41 Å, half of the Fe1–Fe2 pairs at 2.42 Å and none of the Co1–Fe1 pairs at 2.84 Å", "energy_meV_per_magnetic_atom": 126}, {"order": "spins opposed in half of the Co2–Fe2 pairs at 2.41 Å, none of the Fe1–Fe2 pairs at 2.42 Å and none of the Co1–Fe1 pairs at 2.84 Å", "energy_meV_per_magnetic_atom": 126}]}, "measured": ["Measured on Fe1.5Co1.5Si (alloy, Fm-3m): saturation moment per atom 1.405 μB (1.8 K, SQUID magnetometry)."], "ground_state": {"method": "r²SCAN", "program": "dft", "energy_above_hull_meV_per_atom": 65}, "notes_on_the_results": {"notes": ["By their coarse meshes of k-points, the list's energies can be several meV off.", "The crystal lies 65 meV per atom above another structure of this formula, one from the Materials Project in space group R3m.", "This is the lowest state found from 47 collinear starts. The list's distances and energies, per Fe or Co atom, are from rougher runs with fewer k-points, on the structure relaxed from parallel spins. With the two compared states relaxed and with the full k-points, the best other state lies 115 meV per Fe or Co atom higher. The list leaves out further states, from +136 up."]}}